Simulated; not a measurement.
{"formula": "Fe13Pt3", "space_group": "Amm2", "property": "Bader charges", "method": {"name": "r²SCAN, with Bader's analysis of the density", "program": "our DFT code", "known_error": "In our tests on over 100 crystals, our DFT code's and VASP's mean charges of an element differed by 0.01 e in the median, and by about 0.3 e at most, in perchlorates, where our DFT code's match a calculation with all the electrons."}, "notes": ["Sites are numbered by element in the order of the structure's list, and are given only where an element's atoms differ by 0.05 e or more.", "A Bader charge is not an oxidation state: in a salt it's usually smaller, and in an alloy it also counts how the atoms share the space.", "Our own script averages the atoms' charges, and gives any maximum of the density on a bond between two like atoms of a non-metal or metalloid to those atoms.", "Electrons between the atoms, as in an electride, count as an atom's unless the density has a maximum there.", "The values leave out spin–orbit coupling.", "The remaining notes are on the crystal's structure and ground state.", "r²SCAN puts the magnetic metals Cr, Fe and Co too low in energy beside many of their compounds, so one that has been made can seem unstable, most of all where that element is among its competing phases.", "r²SCAN can give a metal moments that are too large, or that the real one lacks, and can choose the wrong order."], "values": {"mean_charges_e": {"Fe": 0.23, "Pt": -0.99}, "charges_of_unlike_sites_e": {"Fe1": 0.2, "Fe2": 0.33, "Fe3": 0.23, "Fe4": 0.08, "Fe5": 0.22, "Fe6": 0.34, "Fe7": 0.23, "Pt1": -1.03, "Pt2": -0.97}, "mean_basin_volumes_Å3": {"Fe": 11.4, "Pt": 18.1}}, "structure": {"cell": {"a": 5.805, "b": 8.323, "c": 8.376}, "sites": [["Fe", "2a", 0, 0, -0.0015], ["Fe", "2a", 0, 0, 0.4836], ["Fe", "2b", 0.5, 0, 0], ["Fe", "4c", 0.2446, 0, 0.2344], ["Fe", "4d", 0, 0.2391, 0.2406], ["Fe", "4e", 0.5, 0.2449, 0.2391], ["Fe", "8f", 0.2458, 0.2471, 0.9918], ["Pt", "2b", 0.5, 0, 0.4745], ["Pt", "4c", 0.2446, 0, 0.7477]], "relaxed_in": "r²SCAN", "starting_structure": "a calculated one from the Alexandria database"}, "ground_state": {"method": "r²SCAN", "program": "our DFT code", "energy_above_hull_meV_per_atom": 33, "magnetic_order": "ferromagnetic"}, "run_times": {"this_property": ["Our DFT code, r²SCAN single point with Bader charges (16 atoms, 432 k-points, spin-polarised): 2.7 min on 16 vCPUs (AMD EPYC)."]}}